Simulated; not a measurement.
{"formula": "Hf2Rh2BiSb", "space_group": "Pm", "property": "spin–orbit splittings at the band edges", "method": {"name": "r²SCAN with spin–orbit coupling", "program": "dft", "known_error": "In our tests on 11 semiconductors with no atom heavier than tellurium, r²SCAN's split-off energies were typically 5% under the measured ones (in Carrier and Wei, arXiv:cond-mat/0403409), while its gaps are usually too narrow, and its spin splittings have had only one test against measurement (Sakano et al., arXiv:1205.3005)."}, "notes": ["The bands, and so the gap, were made self-consistent with spin–orbit coupling, with no atom moved.", "Coordinates of k are in the reciprocal axes of the conventional cell."], "caution": "The crystal's structure or ground state is in some doubt; see the notes after the results.", "structure": {"cell": {"a": 10.949, "b": 4.468, "c": 10.958, "beta": 109.5}, "sites": [["Hf", "1a", 0, 0, 0], ["Hf", "1a", 0.2468, 0, 0.751], ["Hf", "1a", 0.4976, 0, 0.4944], ["Hf", "1a", 0.7496, 0, 0.2485], ["Hf", "1b", 0.1235, 0.5, 0.37], ["Hf", "1b", 0.3721, 0.5, 0.124], ["Hf", "1b", 0.6257, 0.5, 0.8756], ["Hf", "1b", 0.8727, 0.5, 0.6235], ["Rh", "1a", 0.2449, 0, 0.9994], ["Rh", "1a", 0.4989, 0, 0.749], ["Rh", "1a", 0.7439, 0, 0.4939], ["Rh", "1a", 1.0001, 0, 0.2451], ["Rh", "1b", 0.1222, 0.5, 0.6282], ["Rh", "1b", 0.3725, 0.5, 0.3676], ["Rh", "1b", 0.6284, 0.5, 0.1277], ["Rh", "1b", 0.8774, 0.5, 0.8776], ["Bi", "1a", 0.4984, 0, 0.9996], ["Bi", "1a", 0.7489, 0, 0.7482], ["Bi", "1a", 0.9984, 0, 0.4976], ["Bi", "1b", 0.3727, 0.5, 0.6222], ["Sb", "1a", 0.2485, 0, 0.2478], ["Sb", "1b", 0.1233, 0.5, 0.8747], ["Sb", "1b", 0.6232, 0.5, 0.3725], ["Sb", "1b", 0.8745, 0.5, 0.1239]], "relaxed_in": "r²SCAN", "starting_structure": "a calculated one from the Open Quantum Materials Database"}, "values": {"r²SCAN_gap_without_the_coupling_eV": 1.14, "r²SCAN_gap_with_the_coupling_eV": 1.09, "valence_top_at": "near k = (0.02, 0, −0.06)", "conduction_bottom_at": "near k = (0.08, 0.5, −0.08)", "valence_spin_splitting_meV": 15, "valence_spin_splitting_coefficient_α_eV_Å": 0.21, "conduction_spin_splitting_meV": 18, "conduction_spin_splitting_coefficient_α_eV_Å": 0.18}, "ground_state": {"method": "r²SCAN", "program": "dft", "energy_above_hull_meV_per_atom": 1, "magnetic_order": "none"}, "notes_on_the_results": {"notes": ["Without the coupling, the valence edge at Γ has three levels within 11 meV. With it, the second pair of levels there lies 10 meV lower than the first, and the third 136 meV lower. The closest fit to one threefold level has a split-off energy of 131 meV. That doesn't count as a value, since without the coupling another level lies 772 meV lower, and the coupling here may be strong enough to mingle the two.", "Without the coupling, the conduction edge isn't a threefold level that lies clear of the other bands, so it gets no split-off energy.", "Spins at the valence edge: the band's two branches lie 15 meV apart. The edge lies 0.036 Å⁻¹ from Γ, where time reversal makes them meet, and 3.2 meV higher than the band there. Near Γ they part by 2αk, with a linear coefficient α of 0.21 eV Å roughly along [1 0 −3] and next to nothing across it. The spins keep mostly to one axis, along [0 1 0]. Their component along it makes up 98% of their squared length, with each direction of k weighted by its splitting squared. Rashba's pattern makes up 42% of the spins' squared length, with the same weights.", "Spins at the conduction edge: the band's two branches lie 18 meV apart. The edge lies 0.059 Å⁻¹ from the zone-boundary point k = (0, 0.5, 0), where time reversal makes them meet, and 2.5 meV lower than the band there. Near that point they part by 2αk, with a linear coefficient α of 0.18 eV Å roughly across [1 0 1] and next to nothing along it. The two branches carry next to no spin. What they have is about 7% of a full spin, and its share on one axis, 98%, doesn't count.", "The remaining notes are on the crystal's structure and ground state.", "Without spin–orbit coupling, a narrow gap in r²SCAN of a compound of Sb, Te, Hg or Tl can be too wide as well as too narrow."]}, "run_times": {"this_property": ["r²SCAN+SOC single point with band energies (24 atoms, 24 k-points, with a search for the band edges over many further k-points): 6.3 min on 16 vCPUs (Intel Xeon)."]}}